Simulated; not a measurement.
{"formula": "Ba8Al10O5(BO3)12", "space_group": "P-1", "property": "point defect", "of": {"defect": "Al vacancy", "site": ["Al", "2i", 0.0481, 0.1605, 0.0073]}, "method": {"name": "r²SCAN supercell at one k-point, searched from several starting structures in PBEsol, corrected for its size, and set against HSE06's band edges", "program": "VASP 6.6.1, with our DFT code for the band edges and the permittivity, and pydefect 0.10.1 for the correction"}, "notes": ["Only the nearest neighbours are listed, so longer bonds may be left out.", "The remaining notes are on the crystal's structure and ground state.", "The gap in r²SCAN is typically 20 to 30% too narrow, by our tests."], "caution": "Some of these results are doubtful; see the notes after them.", "values": {"stable_charges": null, "transition_levels": null, "formation_energy_with_fermi_level_at_valence_band_top_eV": null, "formation_energy_with_fermi_level_in_mid_gap_eV": null}, "structure": {"cell": {"a": 9.255, "b": 9.823, "c": 11.109, "alpha": 76.17, "beta": 73.37, "gamma": 78.04}, "sites": [["Ba", "2i", 0.2764, 0.448, 0.8558], ["Ba", "2i", 0.2891, 0.5565, 0.443], ["Ba", "2i", 0.2897, 0.072, 0.4465], ["Ba", "2i", 0.3041, 0.9251, 0.8476], ["Al", "2i", 0.0481, 0.1605, 0.0073], ["Al", "2i", 0.0797, 0.292, 0.7068], ["Al", "2i", 0.0839, 0.7888, 0.7035], ["Al", "2i", 0.3696, 0.863, 0.2045], ["Al", "2i", 0.3973, 0.3659, 0.1866], ["B", "2i", 0.0605, 0.9243, 0.3369], ["B", "2i", 0.0685, 0.426, 0.3344], ["B", "2i", 0.3195, 0.151, 0.0915], ["B", "2i", 0.3823, 0.6585, 0.0601], ["B", "2i", 0.401, 0.2154, 0.6562], ["B", "2i", 0.4035, 0.7153, 0.645], ["O", "1a", 0, 0, 0], ["O", "2i", 0.0344, 0.562, 0.3595], ["O", "2i", 0.0372, 0.0622, 0.3529], ["O", "2i", 0.053, 0.6355, 0.6663], ["O", "2i", 0.0594, 0.1353, 0.6659], ["O", "2i", 0.0593, 0.2857, 0.8665], ["O", "2i", 0.0746, 0.7686, 0.8643], ["O", "2i", 0.2041, 0.8472, 0.3304], ["O", "2i", 0.214, 0.3568, 0.3209], ["O", "2i", 0.2408, 0.1173, 0.0185], ["O", "2i", 0.2741, 0.3138, 0.6346], ["O", "2i", 0.2756, 0.8153, 0.6274], ["O", "2i", 0.3243, 0.2898, 0.0887], ["O", "2i", 0.3624, 0.7981, 0.0747], ["O", "2i", 0.3814, 0.554, 0.1672], ["O", "2i", 0.3953, 0.0429, 0.1674], ["O", "2i", 0.4039, 0.6351, 0.939], ["O", "2i", 0.4217, 0.5838, 0.6215], ["O", "2i", 0.4371, 0.0916, 0.6162], ["O", "2i", 0.4831, 0.2482, 0.7308], ["O", "2i", 0.4957, 0.2475, 0.3013]], "relaxed_in": "r²SCAN", "starting_structure": "a calculated one from the Materials Project"}, "ground_state": {"method": "r²SCAN", "program": "our DFT code", "energy_above_hull_meV_per_atom": 0, "magnetic_order": "none"}, "notes_on_the_results": {"notes": ["Charges from +3 to −3 were calculated, in a supercell of 71 atoms whose images lie 9.3 Å apart. There, at one mean-value k-point, away from Γ, VASP relaxed 42 defect structures with PBEsol, and then, with r²SCAN, the best at each charge that the defect held. A relaxation stops, often at its first step in the second functional, once it is predicted to gain under 4 meV more in the first or 8 meV in the second, and that gain is counted. One that runs out of steps may have up to 50 meV left. The size correction (after Kumagai and Oba) uses a static permittivity of 7.8 to 8.7 by axis. Of three sites it is on the one that is lowest at a charge of −3, by 0.11 and 0.60 eV in PBEsol. Its other charges were started only there, and on another site its levels may differ. Of the five sites that Al has, only three were calculated.", "The band edges are HSE06's, by our DFT code, 6.2 eV apart. Aligned by the mean electrostatic potential, HSE06's valence-band top lies 0.87 eV below r²SCAN's, and its conduction-band bottom 0.28 eV above r²SCAN's, whose gap is 5.10 eV with the supercell's settings. Unless it is said below, a deep level stays put while those edges move, so its depth changes by that edge's shift.", "The defect's levels aren't settled, since at a charge of +2 a run didn't finish or didn't settle, and at a charge of +1 the whole cell rearranged. Started from the same rearrangement, the perfect supercell gains nothing that matters in PBEsol, so the rearrangement is the defect's own, and reaches too far for this cell.", "The study goes on without counting those runs of the defect, so none of the numbers below is settled. That leaves no calculated state at a charge of +2 and +1, though one there may be stable. It may lie far lower, so any formation energy below may be far too high, and any charge beyond those that were calculated is a guess. As the Fermi level rises through the gap, the defect's charge goes from 0 to −1, then −3. (0/−1) lies 2.35 eV above the valence-band top and 3.90 eV below the conduction-band bottom. (−1/−3) lies 2.47 eV above the valence-band top and 3.78 eV below the conduction-band bottom. It takes more than one electron at once, but there the charge −2 lies 0.04 eV higher, so near that a negative U isn't shown.", "At a charge of −3, one Ba atom nearby moves 1.8 Å towards the site, and then has 5 O at 2.48 to 2.94 Å. At a charge of −1, one O atom nearby moves 1.6 Å, and then has 1 O at 1.49 Å and 1 Al at 1.81 Å, while 3 other O atoms move 0.8 to 1.4 Å. At a charge of 0, with one unpaired electron and 82% of the atoms' spin on two O, one O atom nearby moves 2.2 Å, into the empty site, and then has 1 O at 1.38 Å, while 2 other O atoms move 1.3 Å.", "Formation energy, not settled: 2.68 eV with the Fermi level in mid-gap (4.77 eV at the valence-band top and −6.69 eV at the conduction-band bottom), under the conditions of growth that favour the defect most, with a chemical potential, counted from the element at 0 K, of −6.76 eV for Al, in equilibrium with O₂ gas at 1000 K and 1 bar, solid BaB₂O₄ from the Materials Project and solid Ba₃Al(BO₃)₃ (structure by analogy). Under the conditions that favour it least, it costs 5.08 eV more. Where the energy is below zero, the defect would form until it had moved the Fermi level.", "At a charge of −1 the defect can capture an electron from the conduction-band bottom, which frees 3.74 eV. Its luminescence isn't settled, since its levels aren't, so these numbers are only for information. The atoms then move, by 10.1 amu^½ Å in mass-weighted distance, and give 4.31 eV to phonons, which is more than that, so it gives off no light. Of that relaxation, 0.41 eV is the correction for the cell's size, mostly for the ions' polarisation beyond it. The motion and its forces are only those within the cell. By the forces that set off that motion, the phonons' mean energy is 57 meV, and so the Huang–Rhys factor is 76. The two states' parabolas cross 0.02 eV up, which is the classical barrier to capture without light. Any error in HSE06's gap passes into these energies. This capture is at the level (−1/−2), 2.51 eV above the valence-band top and 3.74 eV below the conduction-band bottom. That isn't among the levels above, since the state at a charge of −2 misses being stable by 0.04 eV where it comes nearest. In that state, with one unpaired electron and 86% of the atoms' spin on two O, one O atom nearby moves 1.5 Å away from the site, and then has 1 B at 1.36 Å and 1 Al at 1.93 Å.", "At a charge of +3 and −1 at least one starting structure didn't settle, or rearranged the whole cell, and is left out. At a charge of −1 or above, the vacancy's holes can bond the anions around it in many ways. So further starting structures brought those anions together, or moved one towards the empty site. The most promising new structures, if any, were also relaxed in r²SCAN, and count where it finds them clearly lower. A still lower one isn't ruled out.", "These further numbers aren't settled. A state at a charge of +1 isn't counted, since the whole cell rearranged. If it is counted, then by r²SCAN's own states, at +1, 0, −1, −2 and −3, (+1/0) lies 1.80 eV above the valence-band top."], "on_the_method": {"known_error": "This sort of defect wasn't checked systematically, but donors' levels deeper than 0.1 eV were 0.4 eV from measured ones on average, and anion vacancies' 0.6 eV; formation energies were 0.5 eV off for Schottky and Frenkel pairs, nearly all in halides, and a like calculation of neutral oxygen vacancies was 0.8 eV off."}}, "run_times": {"this_property": ["Our DFT code, r²SCAN single point (71 atoms, 12 k-points): 17 s on 16 vCPUs (AMD EPYC).", "Our DFT code, HSE06 single point with band energies (71 atoms, 6 k-points, bands at 3 k-points): 6.1 min on 32 vCPUs (AMD EPYC).", "Our DFT code, r²SCAN single point with band energies (71 atoms, 36 k-points, bands at 4 k-points): 32 s on 16 vCPUs (AMD EPYC).", "Our DFT code, r²SCAN DFPT Γ-point phonons, permittivity and Born charges with their ground state (71 atoms, 12 k-points, further k-points of its own for the field's response): 5.9 min on 16 vCPUs (AMD EPYC).", "pydefect, finite-size charge corrections, 48 runs: 2 to 3 s each on 4 vCPUs, summing to 1.7 min.", "Its runs, timed or not, include those on the perfect crystal, and any on an element, but not those behind its hull of competing phases."]}}